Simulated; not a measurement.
{"formula": "Mn5Co6Sb", "space_group": "Immm", "property": "orbital make-up of the electronic states", "method": {"name": "r²SCAN, with Löwdin's projections of the states", "program": "our DFT code", "known_error": "In our tests on 61 crystals, our DFT code and VASP agreed within 0.05 eV on a centre and 1 point on a share nine times in ten, but another choice of orbitals often changes a share by 10 to 60% of itself, and typically moves a centre by 0.1 eV, or by 0.3 for an early metal's d and 0.7 for a metal's p."}, "notes": ["Our DFT code projects the states on free atoms' orbitals, made orthogonal by Löwdin's method, and our own script averages over energy, so counts and shares are approximate.", "A shell's centre is the mean energy of the middle 80% of its filled states, over all its element's atoms, and its marks are the means around their 10% and 90% points. Its count includes its share of the bonds, so a formally empty shell has one too.", "Energies are from the Fermi level, and states are counted down to −12 eV, or −17 for Sb 5s and Sb 5p. A shell may have gaps between its marks, so its centre is a mean and needn't be a level. Weight in a distant band can pull a mark far out, and the centre too.", "Densities of states are of both spins, and are converged to about 5%, except beside narrow peaks and in dips. Those at the Fermi level are averaged over about 0.1 eV, so beside a steep edge they take in its tail.", "The rest of the states lies in shells that aren't named, such as most elements' outer s, or in no orbital, as between the atoms. Most metals' empty p shells aren't projected on, so their neighbours' counts and shares take in part of that weight.", "These states are calculated without spin–orbit coupling, which would split Sb 5p.", "The remaining notes are on the crystal's structure and ground state.", "r²SCAN puts the magnetic metals Cr, Fe and Co too low in energy beside many of their compounds, so one that has been made can seem unstable, most of all where that element is among its competing phases.", "r²SCAN can give a metal moments that are too large, or that the real one lacks, and can choose the wrong order.", "r²SCAN's large moments on Mn made several metals' volumes over 5% too large in our tests."], "structure": {"cell": {"a": 4.078, "b": 5.793, "c": 12.276}, "sites": [["Mn", "2a", 0, 0, 0], ["Mn", "4i", 0, 0, 0.331], ["Mn", "4j", 0.5, 0, 0.1676], ["Co", "4h", 0, 0.2606, 0.5], ["Co", "8l", 0, 0.245, 0.1696], ["Sb", "2d", 0.5, 0, 0.5]], "relaxed_in": "r²SCAN", "starting_structure": "a guess, made by putting other elements into another crystal's structure, and relaxing or resizing it with learned potentials"}, "values": {"filled_shells": {"Mn 3d": {"electrons_per_atom": 5.7, "centre_eV": -2.12, "lower_mark_eV": -4.1, "upper_mark_eV": -0.7}, "Co 3d": {"electrons_per_atom": 7.9, "centre_eV": -1.79, "lower_mark_eV": -3.7, "upper_mark_eV": -0.6}, "Sb 5s": {"electrons_per_atom": 1.5, "centre_eV": -10.98, "lower_mark_eV": -12.0, "upper_mark_eV": -4.8}, "Sb 5p": {"electrons_per_atom": 3.7, "centre_eV": -5.08, "lower_mark_eV": -7.0, "upper_mark_eV": -1.7}}, "states_at_the_fermi_level_per_eV_per_atom": 0.58, "mean_states_per_eV_per_atom_in_ranges_from_the_fermi_level": {"−1.5 to 0 eV": 2.08, "−0.3 to 0 eV": 0.64, "0 to 0.3 eV": 0.41, "0 to 1.5 eV": 0.25}, "shares_at_the_fermi_level_percent": {"Co 3d": 49, "Mn 3d": 42, "Sb 5p": 2, "Sb 5s": 1, "the rest": 7}, "states_at_the_fermi_level_per_eV_per_atom_of_its_element": {"Mn 3d": 0.59, "Co 3d": 0.57, "Sb 5s": 0.035, "Sb 5p": 0.11}}, "ground_state": {"method": "r²SCAN", "program": "our DFT code", "energy_above_hull_meV_per_atom": 38, "magnetic_order": "ferromagnetic"}, "notes_on_the_results": {"notes": ["Within 1.5 eV of the Fermi level the density of states, per eV and atom and averaged over about 0.1 eV, is highest (3.38) at −1.05 eV. It stays above half of that from −1.68 to −0.73 eV, which reaches beyond those 1.5 eV. Within 1.5 eV of the Fermi level it is lowest (0.18) at +1.05 eV."]}, "run_times": {"this_property": ["Our DFT code, r²SCAN single point with density of states (12 atoms, 9×9×9 k-mesh, 17×17×17 k-mesh for the density of states, spin-polarised): 2.6 min on 16 vCPUs (AMD EPYC)."]}}